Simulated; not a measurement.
{"material": "P6₃/m Si₃N₄(11-20) on Im-3m Ta(110), which rearranged", "what": "A dielectric film's permittivity, and the inverse capacitance of its ideal interface, calculated in r²SCAN+rVV10", "check_against_measurements": "The interface capacitance from this method failed its check against measurements, so it is only an ideal, abrupt interface's and shouldn't be taken for a real device's. On six measured capacitors it did worse than guessing, being about 60 m²/F too low for two of amorphous Al₂O₃, for which sapphire stood in, and from 7 too low to 9 too high for the others. The permittivities were far better than guessing, but also missed the bars that were set beforehand: the static one through a few crystals with soft modes, and the electronic one narrowly.", "cell": {"method": "Both lattices are from r²SCAN+rVV10 in VASP, and the electrode is strained to fit the film. This is the pair's smallest fit, whose faces needn't be those that would grow. The learned potential PET-MAD, with D3's dispersion, relaxed 32 placings and chose the endings and how the two lie. r²SCAN+rVV10 in our DFT code then relaxed the stack to 0.01 eV/Å, within any symmetry that it nearly had, and with the electrode's last 3 Å held where that potential left it. The DFT runs have no spin. It wasn't searched for unstable modes, and nothing tests whether the two would react.", "film": {"bulk_lattice_lengths_A": [7.597, 7.597, 2.903], "atoms": 84, "thickness_between_outer_atoms_A": 23.7, "plane_at_the_interface_before_relaxing": "1 N"}, "electrode": {"bulk_lattice_lengths_A": [3.294, 3.294, 3.294], "atoms": 25, "thickness_between_outer_atoms_A": 10.0, "plane_at_the_interface_before_relaxing": "5 Ta", "strain_in_the_plane": "+4.0% and −4.2%"}, "shortest_distance_across": "2.18 Å, from the electrode's Ta to the film's N"}, "warnings": ["Some of these results are doubtful; see the notes after them."], "with_frozen_ions": {"method": "r²SCAN+rVV10, with electrons and then holes drawn in by a charged sheet over the film. The ions are frozen.", "program": "our DFT code", "no_value": "The gate changed the filling of the film's own levels by more than our limit, which is 2% of the added carriers, with both electrons and holes. That says nothing of a real stack's leakage, since this functional's gaps are too narrow and the levels may belong to the film's cut faces."}, "bulk_crystal": {"method": "The dielectric response of the film's bulk crystal in r²SCAN+rVV10, along the film's normal, at 0 K and in a fixed cell", "program": "our DFT code", "known_error": "Against measurements, the electronic value was 5% too high on average (41 crystals). The static one was a median of 5% off (43), but up to 60% too high where a mode is soft, and over three times too high in rutile.", "pressure_at_this_lattice_GPa": 0.1, "static_permittivity": 7.77, "electronic_permittivity": 4.01}, "structure": {"about": "As relaxed above. The first 84 atoms are the film's.", "cell_in_the_plane_A": [[2.903, 0.0], [0.0, 13.159]], "symbols": "N Si N Si N Si N N Si N N Si N Si Si N Si N N Si N N Si N N Si N Si Si N Si N N Si N N Si N N Si N Si Si N Si N N Si N N Si N N Si N Si Si N Si N N Si N N Si N N Si N Si Si N Si N N Si N N Si N Si N Si N Ta Ta Ta Ta Ta Ta Ta Ta Ta Ta Ta Ta Ta Ta Ta Ta Ta Ta Ta Ta Ta Ta Ta Ta Ta", "positions_A": "2.05 1.70 39.98; 0.59 1.31 39.39; 0.59 12.57 39.04; 2.05 11.84 38.60; 0.59 8.38 38.61; 2.05 8.73 37.94; 2.05 10.57 37.55; 0.59 1.72 37.55; 0.59 3.12 36.69; 2.05 4.00 36.47; 2.05 8.23 36.16; 0.59 0.62 36.26; 2.05 -0.29 36.12; 2.05 11.08 35.95; 0.59 7.79 35.39; 0.59 6.04 35.16; 2.05 5.15 35.12; 0.59 10.76 35.08; 0.59 1.96 34.98; 2.05 2.36 34.01; 2.05 4.04 33.76; 0.59 8.37 33.74; 0.59 10.07 33.50; 2.05 10.58 32.70; 2.05 1.53 32.50; 0.59 7.35 32.38; 2.05 6.40 32.32; 2.05 4.69 32.16; 0.59 1.11 31.61; 0.59 12.56 31.38; 2.05 11.61 31.33; 0.59 4.20 31.36; 0.59 8.37 30.97; 2.05 8.86 30.17; 2.05 10.58 29.95; 0.59 1.79 30.02; 0.59 3.50 29.77; 2.05 4.00 28.97; 2.05 8.16 28.59; 0.60 0.75 28.62; 2.05 -0.19 28.59; 2.05 11.25 28.36; 0.59 7.70 27.76; 0.59 5.97 27.60; 2.05 5.03 27.56; 0.60 10.81 27.52; 0.60 1.77 27.22; 2.05 2.26 26.39; 2.05 3.98 26.20; 0.59 8.37 26.18; 0.59 10.09 25.94; 2.05 10.58 25.13; 2.05 1.56 24.81; 0.59 7.33 24.80; 2.04 6.38 24.78; 2.04 4.65 24.60; 0.60 1.11 23.96; 0.60 12.55 23.78; 2.05 11.61 23.73; 0.59 4.19 23.78; 0.59 8.38 23.43; 2.04 8.86 22.61; 2.05 10.57 22.34; 0.60 1.79 22.37; 0.59 3.49 22.20; 2.05 4.01 21.42; 2.04 8.08 21.07; 0.60 0.76 20.95; 2.06 -0.18 21.00; 2.05 11.27 20.75; 0.59 7.66 20.23; 0.59 5.94 19.98; 2.04 4.97 20.00; 0.60 10.86 19.89; 0.61 1.67 19.48; 2.07 2.11 18.55; 2.05 3.92 18.64; 0.57 8.41 18.70; 0.60 10.11 18.32; 2.05 10.49 17.41; 0.54 7.60 17.21; 2.01 6.47 17.10; 2.04 4.73 17.18; 0.59 4.42 16.23; 0.60 6.57 6.00; 1.47 5.25 8.24; 0.57 6.63 10.55; 1.46 5.14 12.72; 0.60 6.27 15.01; 2.34 3.94 6.00; 0.31 2.62 8.24; 2.34 3.92 10.47; 0.40 2.42 12.66; 2.10 3.40 14.84; 1.18 1.31 6.00; 2.05 13.15 8.24; 1.25 1.18 10.53; 1.84 0.06 13.38; 0.67 1.13 15.96; 0.02 11.83 6.00; 0.89 10.52 8.24; -0.05 11.83 10.80; 0.81 10.55 13.19; 2.53 11.75 15.70; 1.76 9.20 6.00; 2.63 7.89 8.24; 1.70 9.28 10.66; 2.55 7.87 12.92; 1.72 9.10 15.36"}, "notes_on_the_results": {"warnings": ["The electrode's bonds have changed by 0.15 Å rms since it was joined, so it may no longer have the named structure."]}, "run_times": ["structure search with the learned potential PET-MAD and D3 (109 atoms): 474 s on 16 vCPUs (AMD EPYC).", "r²SCAN+rVV10 relaxation of the stack in our DFT code (109 atoms): 538 s on 16 vCPUs (AMD EPYC).", "r²SCAN+rVV10 gating of the stack with frozen ions in our DFT code, 2 runs (109 atoms): 512 to 534 s each on 16 vCPUs (AMD EPYC).", "r²SCAN+rVV10 dielectric response of the bulk crystal in our DFT code (14 atoms): 41 s on 16 vCPUs (AMD EPYC)."]}